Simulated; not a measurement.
{"formula": "C10H8Br2CdCl2N2", "space_group": "P2_1/c", "property": "refractive index and optical absorption", "method": {"name": "r²SCAN+rVV10 by independent particles, moved to HSE06's gap, without excitons, local fields, phonons or spin–orbit coupling", "program": "dft", "known_error": "In our tests on 54 crystals with direct gaps over 1.2 eV, it missed the refractive index measured below the gap by 3% on average, while Abbe numbers were about a quarter too high, and absorption near the edge was often only half the measured."}, "notes": ["Local fields would lower the index and the absorption most for light polarised perpendicular to its chains.", "The onsets rest on HSE06's gap, which is too narrow in such halides, and leave out excitons, which lower a real edge and so take back part of that error. In our tests on five, that gap lay from 1.5 eV under the measured edge of absorption to 0.3 above it.", "Coordinates of k are in the reciprocal axes of the conventional cell.", "The remaining notes are on the crystal's structure and ground state.", "The gap in r²SCAN+rVV10 is typically 20 to 30% too narrow, by our tests."], "values": {"refractive_index_at_long_wavelengths": 1.84, "electronic_permittivity": 3.38, "refractive_index_at_589_nm": 1.88, "refractive_index_at_589_nm_by_polarisation": {"at 26° from a": 1.65, "along b": 1.96, "at 26° from c": 2.02}, "birefringence_at_long_wavelengths": 0.327, "birefringence_at_589_nm": 0.363, "abbe_number": 26, "onset_of_direct_absorption_at_1_per_μm_eV": 4.81, "onset_above_band_gap_eV": 0.14, "onset_of_direct_absorption_at_10_per_μm_eV": 4.89, "direct_absorption_at_589_nm_per_μm": 0, "efficiency_of_an_ideal_solar_cell_0.5_μm_thick_by_direct_absorption_percent": 0.0}, "structure": {"cell": {"a": 3.807, "b": 14.414, "c": 11.697, "beta": 89.98}, "sites": [["N", "4e", 0.0085, 0.159, 0.952], ["H", "4e", 0.0126, 0.0813, 0.3692], ["H", "4e", 0.2404, 0.6997, 0.2616], ["H", "4e", 0.2336, 0.6333, 0.7019], ["H", "4e", 0.2495, 0.1964, 0.1032], ["Cd", "2a", 0, 0, 0], ["C", "4e", 0.0108, 0.154, 0.3925], ["C", "4e", 0.1276, 0.7205, 0.1806], ["C", "4e", 0.1248, 0.687, 0.6479], ["C", "4e", 0.1416, 0.2222, 0.0236], ["C", "4e", 0.1442, 0.1842, 0.4964], ["Br", "4e", 0.324, 0.0992, 0.6046], ["Cl", "4e", 0.5009, 0.5311, 0.3461]], "relaxed_in": "r²SCAN+rVV10", "starting_structure": "a measured one from the Crystallography Open Database"}, "ground_state": {"method": "r²SCAN+rVV10", "program": "dft", "energy_above_hull_meV_per_atom": 303, "magnetic_order": "none"}, "notes_on_the_results": {"notes": ["Every transition is moved up by 0.85 eV, which makes the least direct gap 4.71 eV, as in HSE06. The band gap in HSE06 is 4.67 eV, and without phonons nothing is absorbed between the two.", "The transition across r²SCAN+rVV10's least direct gap, at the zone-boundary point k = (0.5, 0, 0), is forbidden or nearly so: its Kane energy 2|p|²/m is under 0.01 eV. The first transition at that point whose mean Kane energy is 1 eV or more lies 0.32 eV higher.", "Some polarisation reaches 1 per μm at 4.77 eV, and at 4.86 eV all of them do, a spread of 0.10 eV. The first polarisation lies along c and the last at 23° from a, 67° apart.", "Up to 12 eV, the mean ε₂, smoothed, has 5 peaks, of which the lowest in energy and the most prominent are 2.9 at 5.1 eV, 4.8 at 5.7 eV, 3.0 at 6.2 eV and 3.6 at 6.9 eV."]}, "run_times": {"this_property": ["HSE06 single point with band energies (50 atoms, 10 k-points, bands at 7 k-points): 51 s on 16 vCPUs (AMD EPYC).", "r²SCAN+rVV10 single point with independent-particle optics, 2 runs (50 atoms, 24 k-points): 17 s (1 k-point for the optics, 83 empty bands) and 15 min (141 empty bands) on 16 vCPUs (AMD EPYC).", "Together these used 4.4 vCPU-hours."]}}